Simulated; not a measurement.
{"formula": "Sc3Mg2", "space_group": "P4/mmm", "property": "optical response and colour of a metal", "method": {"name": "r²SCAN", "program": "dft", "known_error": "In our tests on 21 metals, its reflectance near 633 nm missed the measured one by 4 percentage points in the median, but by 19 to 28 in copper, TiN and AuAl₂, and in an earlier test by 38 in VN."}, "notes": ["The spectrum is that of independent particles, without local fields or spin–orbit coupling. The free electrons' damping isn't calculated, but taken as 0.1 eV. The transitions between bands are smeared by 0.1 eV, and their lifetimes, which would smooth peaks and dips, are left out.", "A reflectance is a flat surface's at normal incidence, and the colour is that of its mirror reflection in daylight. They and ε are means over polarisations. The film is free-standing and has that mean ε, and the sunlight is AM1.5G. The sphere is far smaller than the wavelength, and a value for a range is a mean over photon energy. The dip is the lowest clear local minimum from 390 to 750 nm, and its place is only rough.", "These are the figures of the magnetic order that is given, and can change much with that order. The plasma energy and colour can be far off if the moments are false.", "The lowest plasmon is taken as the first energy at which ε₁ rises through zero with an ε₂ under 2, or under 5 if that zero is sharp. The strongest peak of energy loss can lie far higher. Over 8 eV ε₁ often grazes zero, so the plasmon can be many eV wide, and another zero could have counted. Its energy hasn't been tested against measurement.", "The remaining notes are on the crystal's structure and ground state.", "r²SCAN can give a metal moments that are too large, or that the real one lacks, and can choose the wrong order."], "caution": "The crystal's structure or ground state is in some doubt; see the notes after the results.", "structure": {"cell": {"a": 3.55, "c": 18.798}, "sites": [["Sc", "1a", 0, 0, 0], ["Sc", "1d", 0.5, 0.5, 0.5], ["Sc", "2g", 0, 0, 0.1955], ["Sc", "2g", 0, 0, 0.3938], ["Mg", "2h", 0.5, 0.5, 0.0978], ["Mg", "2h", 0.5, 0.5, 0.2944]], "relaxed_in": "r²SCAN", "starting_structure": "a calculated one from the Alexandria database"}, "values": {"unscreened_plasma_energy_of_free_electrons_eV": 2.45, "least_unscreened_plasma_energy_over_polarisations_eV": 1.02, "polarisation_of_plasmon_and_onset": "across c", "lowest_plasmon_eV": 12.12, "interband_onset_eV": null, "reflectance_percent": {"450 nm": 54, "550 nm": 58, "633 nm": 53, "650 nm": 52}, "permittivity_at_633_nm": {"ε1": -0.62, "ε2": 18}, "dip_in_reflectance": {"wavelength_nm": 700, "reflectance_percent": 51}, "interband_ε2": {"0.5 eV": 59, "0.75 eV": 32, "1 eV": 23, "1.25 eV": 20, "1.5 eV": 17, "2 eV": 18, "3 eV": 6.8, "5 eV": 6.7}, "plasmonic_quality_−ε1/ε2_at_633_nm": 0.03, "colour_CIELAB": {"L*": 80, "a*": -4, "b*": 2, "C*": 5}, "sunlight_absorbed_by_an_opaque_piece_percent": 43, "daylight_through_a_10_nm_film_percent": 27, "width_of_hyperbolic_range_eV": 0.0, "absorption_of_a_small_sphere_in_water_um2_per_um3": {"400 to 700 nm": 24, "700 to 1350 nm": 7.5}, "mean_interband_ε2_from_800_to_2500_nm": 27}, "ground_state": {"method": "r²SCAN", "program": "dft", "energy_above_hull_meV_per_atom": 12, "magnetic_order": "antiferromagnetic"}, "notes_on_the_results": {"notes": ["The free electrons' plasma energy is 2.45 eV (2.9 across c and 1.0 along c). The plasmon is given for light polarised across c, where the crystal conducts best. That polarisation's ε₁ first rises through zero at 1.83 eV, but with an ε₂ of 17 that is too damped to count as a plasmon. The lowest zero that is sharp, or has little loss, is the plasmon at 12.12 eV.", "Up to 8 eV, the mean ε₂ of the transitions between bands has a local peak of 9.6 at 5.4 eV. For light polarised across c, the ε₂ of the transitions between bands is already over 1 at 0.3 eV, the lowest energy that is looked at, so no onset is given. A clear window, in which it stays under 1 just above the plasmon, is looked for only where the plasmon lies under 5 eV.", "Between 0.5 and 5 eV, a small sphere of it in water absorbs with its most prominent peak at 4.14 eV, where its cross-section for each volume is 64 μm² per μm³ and ε is −0.51 + 4.6i for the polarisation that absorbs most. The sphere's plasmon needs ε₁ near −3.5 and a small ε₂.", "From 4.25 eV to 4.47 eV, ε₁ is negative for one polarisation and positive for another, and that is the widest of several such stretches. But to count as hyperbolic it has to be larger in size than ε₂ in both, and no such range is 0.05 eV wide. Within that stretch it comes nearest at 4.36 eV, where ε is 0.90 + 4.1i across c and −0.53 + 5.7i along c.", "The remaining notes are on the crystal's structure and ground state.", "Against the structure on which the magnetic orders were first compared, the lowest one's relaxation strains the crystal by up to 2.5% and shifts atoms by up to 0.07 Å."]}, "run_times": {"this_property": ["r²SCAN single point with independent-particle optics (10 atoms, 392 k-points, 154 bands, k·p interpolation between the k-points, spin-polarised): 82 s on 16 vCPUs (AMD EPYC)."]}}